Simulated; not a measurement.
{"material": "amorphous SiO₂/largely crystalline HfO₂ with an oxide layer of Pa, at 3.6×10¹⁴ cations/cm²", "family": "thinner and thicker dipole layers between amorphous silica and largely crystalline hafnia", "design": {"dopant": "Pa", "codopant": null, "share": 50, "cations": 4}, "added_cations_1e14_per_cm2": {"Pa": 3.63}, "method": "Learned potentials made this structure. NEP89 quenched the two films, and PET-MAD relaxed them, and then, with every mass set to 25 u, melted the middle of the stack at 5000 K, held it at 3200 K for 4.5 ps, cooled it to 1400 K in 9 ps and then to 100 K, and relaxed it. r²SCAN at 500 eV (PAW, Γ point, dipole correction) then relaxed it for up to 12 steps, towards 0.12 eV/Å. Atoms tagged 0 stayed where the potentials put them, and those tagged 2 moved as one body. The undoped stacks' and crystalline oxides' values were calculated beforehand in the DFT code, with the same PAW files. A threshold shift is the vacuum step of a blank, which is the same stack with a layer of HfO₂, less this stack's. The blank's layer has as many cations as this one. What HSE06 adds to the blank is taken from a blank with eight. No cell was tested for whether bonds still join the silica to the hafnia.", "check_against_measurements": "At this dose the method failed its check. With La, Al and Y, mean shifts from the blank were 0.165 V off, where predicting no shift gives 0.166, though the three came out in the measured order. From the stack with no layer, which wasn't the check's zero, they were 0.05 V off. The measured values were interpolated or scaled from other doses, and the other elements and quantities are unchecked at this one. No measured shift was compared for Pa.", "limits": "There is no silicon channel, gate metal or fixed charge, and the layer was put at the interface by hand. The potentials have no explicit long-range electrostatics. PET-MAD's energies favour large dipoles more than r²SCAN's do, so it probably exaggerates differences between layers. The slab's free faces can set its gap. The melt's height is fixed by an assumed volume for each oxide, which the added thickness mostly repeats.", "note": "This is one small glass. Its step scatters from glass to glass by 0.6 to 1.2 V, depending on the layer, so only the mean of many is a prediction. A state's shares are as the DFT code divides it among the atoms, and another division would give other shares.", "zero_of_the_shifts": "The blank only adds HfO₂ to HfO₂, which should shift nothing, yet its vacuum step lies 0.21 ± 0.05 V from that of the stack with no layer, for an unknown cause. So the zero of these shifts is unsure by about that much, and those from the blank were mostly more negative than the measured ones.", "threshold_shift_of_all_cells_V": {"mean": -0.233, "standard_error": 0.067, "cells": 126, "mean_from_the_stack_with_no_layer": -0.027}, "r2SCAN": {"vacuum_step_hafnia_less_silica_eV": -0.396, "slab_gap_eV": 2.918, "highest_filled_state_shares": {"O": 0.95, "Si": 0.0, "Hf": 0.05, "Pa": 0.0}, "lowest_empty_state_shares": {"O": 0.09, "Si": 0.0, "Hf": 0.0, "Pa": 0.91}, "threshold_shift_V": -0.933, "largest_force_left_eV_per_angstrom": 0.357, "dopants": {"Pa": {"effective_coordination_number": 5.67, "oxygen_bond_angstrom": 2.195, "share_of_its_oxygens_on_Si": 0.39, "share_of_its_oxygens_on_Hf": 0.52}}, "Si_O_Si_bridges": 42, "oxygens_on_one_Si": 11, "O_O_bonds": 0}, "structure_from_the_learned_potentials": {"cell_angstrom": [10.5, 10.5, 28.0], "elements": "O Si O O Si O O O Si O O O Si Si O O Si O O Si Si Si O O O O O O O Si Si O O Si O Si Si O Si O O O O O O O Si O O Si O Si O Si O Si O O O Si O O O Si O O Si Si O O O O O O Hf O O Hf O Hf O Hf O O Hf O O O O O O Hf O O Hf Hf O O Hf O Hf O O O O O O Hf Hf Hf O Hf O Hf Hf O Hf O O O O Hf O O O Hf Hf O O Hf O O O Hf O O Hf O O O Hf O O O O Pa O Pa O O O O O O Pa O Pa O", "tags": "11101001111001111000000001101101110011010000100011111010011010010000101122212222121121212211212111112211211111222112112211221221122212111222122111111111111111", "positions_angstrom": [[10.477, 8.233, 13.348], [9.645, 9.348, 12.517], [5.99, 6.183, 9.072], [5.727, 4.44, 7.264], [4.294, 9.269, 15.182], [9.86, 3.636, 5.864], [4.069, 10.345, 7.603], [9.179, 6.479, 10.604], [0.509, 1.636, 12.01], [6.797, 3.805, 9.575], [5.593, 9.22, 14.055], [3.89, 1.062, 5.261], [5.192, 7.603, 6.049], [6.104, 2.344, 12.48], [0.845, 5.003, 10.076], [3.158, 5.851, 9.158], [1.58, 6.204, 9.247], [2.062, 2.992, 5.613], [9.553, 6.292, 6.022], [6.739, 4.906, 8.422], [4.602, 10.347, 6.058], [10.162, 10.208, 6.49], [0.714, 2.523, 7.801], [4.682, 3.587, 5.176], [3.867, 2.398, 7.519], [8.153, 9.583, 13.149], [2.113, 1.83, 12.158], [0.279, 1.008, 5.693], [8.78, 2.142, 9.045], [9.849, 7.787, 9.93], [3.622, 2.554, 5.9], [0.992, 7.589, 9.931], [4.674, 2.172, 11.754], [6.592, 10.134, 9.499], [6.201, 0.14, 6.225], [4.479, 6.776, 8.892], [6.925, 10.215, 13.987], [0.351, 1.599, 10.349], [4.22, 1.172, 8.545], [3.24, 1.278, 9.789], [7.399, 4.626, 5.288], [4.439, 8.884, 5.351], [8.222, 4.952, 7.735], [5.248, 6.187, 5.254], [5.788, 0.96, 9.066], [1.017, 6.368, 7.73], [5.783, 4.693, 5.672], [9.318, 7.638, 8.358], [6.348, 1.113, 13.458], [10.072, 5.219, 11.068], [3.605, 10.19, 11.811], [3.408, 1.241, 11.422], [10.497, 0.212, 12.549], [8.778, 4.847, 6.189], [7.333, 2.143, 11.399], [7.301, 9.563, 6.728], [8.658, 9.953, 5.949], [10.301, 2.743, 12.946], [3.195, 8.598, 14.158], [10.303, 7.266, 7.114], [6.092, 3.78, 13.242], [10.142, 0.188, 8.044], [4.367, 7.405, 7.419], [8.024, 2.987, 10.214], [7.586, 9.566, 8.331], [0.325, 8.695, 6.46], [10.347, 1.604, 8.812], [0.586, 2.57, 6.185], [9.045, 3.98, 10.97], [6.732, 8.081, 6.326], [9.464, 9.027, 10.885], [6.392, 9.488, 10.873], [8.831, 9.313, 20.809], [5.332, 6.591, 21.008], [1.832, 8.065, 22.394], [0.19, 7.87, 18.707], [3.574, 1.669, 22.818], [0.078, 0.228, 21.288], [5.325, 4.061, 20.812], [0.078, 5.477, 21.295], [5.358, 0.041, 17.468], [5.334, 8.064, 22.399], [0.16, 2.642, 19.112], [3.647, 2.662, 18.906], [7.08, 0.227, 21.295], [1.761, 10.352, 17.239], [7.077, 1.666, 22.823], [9.1, 10.339, 17.286], [0.082, 9.36, 22.761], [1.83, 6.59, 21.006], [8.875, 7.512, 17.055], [8.898, 3.752, 18.751], [1.828, 1.341, 21.002], [5.392, 6.595, 12.814], [8.826, 2.813, 22.399], [1.821, 9.053, 18.722], [6.845, 7.866, 18.427], [4.611, 8.185, 16.372], [5.436, 5.355, 14.311], [2.584, 6.929, 12.318], [1.826, 2.812, 22.395], [7.085, 9.36, 22.772], [4.327, 7.951, 9.971], [1.82, 2.367, 17.151], [3.581, 6.92, 22.818], [9.059, 2.35, 17.221], [8.195, 2.952, 14.923], [5.291, 3.875, 18.603], [0.186, 1.169, 17.692], [3.478, 6.408, 17.118], [0.078, 1.666, 22.819], [3.579, 5.477, 21.293], [8.83, 6.591, 21.007], [3.543, 1.161, 17.354], [1.914, 3.764, 18.717], [8.828, 1.344, 21.006], [0.064, 6.303, 17.293], [3.496, 7.857, 18.639], [3.584, 9.363, 22.77], [0.083, 6.918, 22.822], [0.025, 5.198, 19.115], [8.796, 8.946, 18.612], [5.337, 9.311, 20.813], [5.33, 1.34, 21.009], [3.515, 10.436, 19.151], [8.832, 8.064, 22.396], [7.079, 5.476, 21.296], [7.111, 5.194, 19.049], [1.859, 5.163, 17.28], [3.579, 0.227, 21.292], [7.069, 4.109, 22.773], [1.836, 9.312, 20.809], [8.876, 4.963, 17.126], [5.326, 2.815, 22.398], [7.066, 2.675, 18.847], [0.136, 10.396, 19.26], [5.259, 9.052, 18.708], [8.82, 4.063, 20.815], [7.083, 6.917, 22.824], [1.826, 4.061, 20.812], [7.281, 6.232, 17.191], [0.071, 4.109, 22.769], [3.574, 4.112, 22.77], [7.174, 10.318, 19.172], [1.654, 7.472, 16.36], [1.606, 6.99, 14.14], [3.534, 5.839, 14.999], [7.15, 1.25, 17.168], [3.636, 5.205, 19.084], [7.299, 10.471, 15.513], [10.432, 5.422, 12.627], [3.845, 0.261, 15.526], [5.3, 5.386, 17.055], [5.262, 2.551, 16.961], [4.366, 8.258, 12.087], [0.057, 5.614, 15.191], [9.183, 4.269, 14.083], [7.153, 5.838, 15.124]]}, "structure_after_r2SCAN": {"cell_angstrom": [10.5, 10.5, 28.0], "elements": "O Si O O Si O O O Si O O O Si Si O O Si O O Si Si Si O O O O O O O Si Si O O Si O Si Si O Si O O O O O O O Si O O Si O Si O Si O Si O O O Si O O O Si O O Si Si O O O O O O Hf O O Hf O Hf O Hf O O Hf O O O O O O Hf O O Hf Hf O O Hf O Hf O O O O O O Hf Hf Hf O Hf O Hf Hf O Hf O O O O Hf O O O Hf Hf O O Hf O O O Hf O O Hf O O O Hf O O O O Pa O Pa O O O O O O Pa O Pa O", "tags": "11101001111001111000000001101101110011010000100011111010011010010000101122212222121121212211212111112211211111222112112211221221122212111222122111111111111111", "positions_angstrom": [[10.999, 8.162, 13.092], [10.027, 9.232, 12.368], [5.993, 6.181, 9.071], [5.727, 4.44, 7.264], [4.844, 9.211, 14.985], [9.86, 3.636, 5.864], [4.069, 10.345, 7.603], [9.276, 6.51, 10.657], [0.674, 1.591, 11.977], [6.808, 3.801, 9.57], [6.068, 9.052, 13.834], [3.89, 1.062, 5.261], [5.192, 7.603, 6.049], [6.329, 2.153, 12.454], [0.879, 4.994, 10.121], [3.19, 5.821, 9.146], [1.608, 6.152, 9.237], [2.062, 2.992, 5.613], [9.553, 6.292, 6.022], [6.739, 4.906, 8.422], [4.602, 10.347, 6.058], [10.162, 10.208, 6.49], [0.714, 2.523, 7.801], [4.682, 3.587, 5.176], [3.867, 2.398, 7.519], [8.512, 9.253, 12.935], [2.28, 1.702, 12.156], [0.279, 1.008, 5.693], [8.798, 2.151, 8.967], [9.95, 7.759, 9.887], [3.622, 2.554, 5.9], [1.086, 7.557, 9.889], [4.867, 1.901, 11.835], [6.659, 10.2, 9.494], [6.201, 0.14, 6.225], [4.479, 6.776, 8.892], [7.404, 10.011, 13.789], [0.394, 1.606, 10.338], [4.22, 1.172, 8.545], [3.309, 1.226, 9.833], [7.399, 4.626, 5.288], [4.439, 8.884, 5.351], [8.222, 4.952, 7.735], [5.248, 6.187, 5.254], [5.804, 0.972, 9.042], [1.017, 6.368, 7.73], [5.783, 4.693, 5.672], [9.318, 7.638, 8.358], [6.83, 0.946, 13.376], [10.09, 5.187, 11.128], [3.78, 9.999, 11.778], [3.563, 1.056, 11.45], [10.686, 0.176, 12.55], [8.778, 4.847, 6.189], [7.43, 2.001, 11.243], [7.301, 9.563, 6.728], [8.658, 9.953, 5.949], [10.52, 2.689, 12.96], [3.682, 8.514, 14.06], [10.303, 7.266, 7.114], [6.254, 3.595, 13.181], [10.142, 0.188, 8.044], [4.367, 7.405, 7.419], [8.066, 2.987, 10.153], [7.586, 9.566, 8.331], [0.325, 8.695, 6.46], [10.347, 1.604, 8.812], [0.586, 2.57, 6.185], [9.093, 3.95, 10.898], [6.732, 8.081, 6.326], [9.733, 9.088, 10.742], [6.534, 9.514, 10.864], [9.612, 9.106, 20.439], [6.112, 6.383, 20.638], [2.613, 7.857, 22.024], [0.883, 7.731, 18.54], [4.354, 1.461, 22.448], [0.859, 0.02, 20.918], [6.106, 3.853, 20.441], [0.859, 5.269, 20.925], [6.143, 0.061, 17.155], [6.114, 7.856, 22.028], [0.92, 2.45, 18.754], [4.424, 2.514, 18.599], [7.86, 0.019, 20.925], [2.537, 10.246, 16.872], [7.858, 1.458, 22.453], [9.82, 10.32, 16.918], [0.862, 9.152, 22.391], [2.61, 6.382, 20.636], [9.643, 7.415, 16.762], [9.71, 3.574, 18.373], [2.609, 1.133, 20.632], [5.9, 6.519, 12.7], [9.606, 2.605, 22.029], [2.572, 8.868, 18.315], [7.565, 7.753, 18.056], [5.246, 8.227, 16.218], [5.999, 5.258, 14.208], [3.072, 6.827, 12.23], [2.607, 2.604, 22.025], [7.866, 9.152, 22.401], [4.405, 7.99, 9.919], [2.599, 2.275, 16.792], [4.362, 6.713, 22.448], [9.98, 2.345, 16.673], [8.315, 2.805, 14.86], [6.068, 3.727, 18.238], [0.971, 1.027, 17.293], [4.192, 6.308, 16.927], [0.859, 1.458, 22.449], [4.36, 5.269, 20.923], [9.611, 6.383, 20.637], [4.311, 1.072, 17.047], [2.683, 3.588, 18.372], [9.609, 1.136, 20.636], [0.828, 6.243, 17.141], [4.276, 7.7, 18.449], [4.364, 9.155, 22.399], [0.864, 6.71, 22.452], [0.762, 5.001, 18.79], [9.544, 8.891, 18.27], [6.118, 9.103, 20.443], [6.11, 1.132, 20.639], [4.259, 10.273, 18.764], [9.613, 7.856, 22.026], [7.859, 5.268, 20.926], [7.866, 5.047, 18.66], [2.589, 5.06, 17.029], [4.359, 0.019, 20.922], [7.85, 3.901, 22.402], [2.616, 9.104, 20.438], [9.63, 4.865, 16.76], [6.106, 2.607, 22.027], [7.906, 2.537, 18.376], [0.889, 10.228, 18.855], [6.007, 8.989, 18.328], [9.601, 3.855, 20.444], [7.864, 6.709, 22.453], [2.607, 3.854, 20.442], [8.017, 6.157, 16.899], [0.852, 3.901, 22.398], [4.355, 3.904, 22.399], [7.944, 10.18, 18.791], [2.393, 7.481, 16.388], [2.114, 6.962, 14.009], [4.121, 5.847, 14.819], [7.929, 1.202, 16.677], [4.455, 5.036, 18.7], [7.934, 10.157, 15.273], [10.426, 5.316, 12.69], [4.541, 0.252, 15.184], [6.048, 5.341, 16.609], [5.991, 2.507, 16.606], [4.807, 8.161, 11.98], [0.856, 5.602, 15.05], [9.707, 4.094, 14.423], [7.926, 5.632, 14.812]]}, "run_times": ["melt and quench of 2 cells with the learned potential PET-MAD, 64 runs (158 atoms): 2,570 to 5,644 s each on 4 vCPUs (AMD EPYC, Intel Xeon).", "r²SCAN relaxation, 128 runs (158 atoms): 248 to 4,506 s each on 16 vCPUs (AMD EPYC, Intel Xeon).", "HSE06 single point, 4 runs (158 atoms): 393 to 903 s each on 16 vCPUs (AMD EPYC, Intel Xeon)."]}